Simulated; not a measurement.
{"formula": "Tm2Mn3Si5", "space_group": "P4/mnc", "property": "surface energy and work function", "of": {"face": "(1 1 0)", "terminations": ["Tm, with Si at 0.13 Å and Mn at 1.08 Å beneath it as cut", "Mn, with Si at 0.28 Å beneath it as cut"]}, "method": {"name": "r²SCAN on a slab", "program": "our DFT code", "known_error": "In our r²SCAN tests on four faces of Fe and Ni, work functions were 0.25 to 1.0 eV too low, and Fe's mean surface energy matched measurement; other magnets' are untested."}, "notes": ["The slab was started in the crystal's magnetic order, and no other was tried at the face.", "The surface stress is rough: in our test on one face of a metal, it went from 0.8 to 1.9 N/m with the mesh and the thickness.", "The moments are sizes, for each element's outermost atoms, however deep those lie. Each is within a sphere whose radius is about 0.4 of its atom's shortest bond, so a change in that bond at the face changes the value by that alone.", "The cut breaks 22.2 Tm–Si (2.75 to 3.15 Å), 12.4 Mn–Si (2.39 to 2.62 Å), 4.9 Mn–Mn (2.68 to 2.75 Å), 4.9 Si–Si (2.48 to 2.49 Å) and 4.9 Tm–Mn (3.14 to 3.16 Å) bonds per nm², for the two new faces together.", "The slab's two sides differ, so its energy and stress are their means, and any pair of numbers is in the order of the terminations.", "The slab is bare and stoichiometric. A learned potential (PET-OMat) chose its cut and starting positions, from which r²SCAN relaxed it, with its middle held. A reconstruction may have been missed, and no other thickness was tried.", "The remaining notes are on the crystal's structure and ground state.", "Tm is calculated as trivalent, with its 4f electrons held in the core, so their moment and levels are left out. Its PAW file is pslibrary's, regenerated with an added f projector that was set by agreement with VASP.", "r²SCAN can give a metal moments that are too large, or that the real one lacks, and can choose the wrong order."], "caution": "The crystal's structure or ground state is in some doubt; see the notes after the results.", "values": {"mean_surface_energy_J_per_m2": 1.8, "work_function_eV": [3.71, 3.97], "mean_tensile_surface_stress_averaged_over_directions_N_per_m": 1.3, "outer_atoms_move_out_from_slab_middle_A": [{"Tm": -0.15}, {"Mn": -0.03}], "moment_within_spheres_of_topmost_atoms_μB": [{"Mn": {"least": 2.58, "greatest": 2.93}}, {"Mn": 3.49}], "their_moment_within_spheres_in_the_crystal_μB": [{"Mn": 2.31}, {"Mn": 2.31}]}, "structure": {"cell": {"a": 10.527, "c": 5.439}, "sites": [["Tm", "8h", 0.074, 0.24, 0], ["Mn", "4d", 0, 0.5, 0.25], ["Mn", "8h", 0.3613, 0.6181, 0], ["Si", "4e", 0, 0, 0.2252], ["Si", "8g", 0.1757, 0.6757, 0.25], ["Si", "8h", 0.1829, 0.4779, 0]], "relaxed_in": "r²SCAN", "starting_structure": "a calculated one from the Materials Project", "slab": {"atoms": 80, "thickness_A": 14.9, "surface_cell": {"a": 5.44, "b": 14.89, "gamma": 90.0}}}, "ground_state": {"method": "r²SCAN", "program": "our DFT code", "energy_above_hull_meV_per_atom": 0, "magnetic_order_without_4f_moments": "ferrimagnetic", "kind_of_order_is_decided_in_this_method": false}, "notes_on_the_results": {"notes": ["Another cut of this face gives 1.77 J/m², as the mean of its two sides.", "The remaining notes are on the crystal's structure and ground state.", "Learned potentials relaxed some other structures of this formula and put them higher, and DFT didn't calculate them, so one may still be lower.", "The magnetic order is undecided, since the lowest states are too close to rank with confidence.", "In its magnetic order, a distortion shifts atoms by up to 0.06 Å, which is averaged out in the structure that is given."]}, "run_times": {"this_property": ["The learned potential PET-OMat, first guess at the structure, which DFT may not use (40 atoms): 13 s on 4 vCPUs (Intel Xeon).", "The learned potential PET-OMat, screening and relaxations of candidate slabs, 4 runs: from 61 s (at most 96 atoms, 1 face) to 3.4 min (at most 160 atoms, 8 faces) on 16 vCPUs (AMD EPYC), summing to 8.4 min.", "Our DFT code, r²SCAN relaxation in a fixed cell, 5 runs (spin-polarised, cell with vacuum): from 5.5 min (40 atoms, 28 k-points, 7 steps) to 16 min (120 atoms, 16 k-points, 5 steps) on 16 vCPUs (Intel Xeon), summing to 52 min.", "Our DFT code, r²SCAN single point, 8 runs (spin-polarised): from 3.5 min (40 atoms, 420 k-points) to 33 min (80 atoms, 40 k-points, cell with vacuum) on 16 vCPUs (Intel Xeon), summing to 98 min.", "Together these used 42 vCPU-hours.", "These runs were for 5 cuts of its faces together."]}}